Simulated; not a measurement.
{"material": "amorphous As₂₃Ga₂₃Ge₂₁Se₃₃", "family": "infrared chalcogenide glasses", "design": {"base": "Se", "second": "Ga", "second_percent": 23, "third": "As", "third_percent": 23, "fourth": "Ge", "fourth_percent": 21}, "nominal_atomic_percent": {"As": 23.0, "Ga": 23.0, "Ge": 21.0, "Se": 33.0}, "method": "One cell of this glass, which learned potentials quenched from the melt and DFT then relaxed. One cell's values scatter about the glass's. The melts were cooled under a load, which was chosen to bring six trial glasses near their measured densities. So fast a quench leaves more disorder than a real glass has, and the composition may really crystallise or unmix. VASP then calculated the cells in r²SCAN+rVV10 at one k-point, without spin. A learned potential proposes how the ions follow a strain or a field, and directions in which it slides are pinned. That can leave one cell's modulus a fifth too high. The moduli are Voigt's averages, an upper bound. Neighbours are counted within 0.4 Å of the sum of their covalent radii but not across four-membered rings, and their means are over the atoms. The mean bond length averages each kind of bond's median. The formation energy is from the elements' crystals and molecules, with no correction. The electrons' responses are plain r²SCAN's. The spectrum is of independent electrons on a finer mesh, with the empty bands raised by HSE06's shift. Tauc's line is fitted where α is 100,000 to 400,000 per cm. The index is at 1550 nm, from that spectrum alone. The index leaves out the defects' absorption, below the Tauc gap or under 0.25 eV in r²SCAN. A nearly gapless cell's index can be a fifth from the others'.", "check_against_measurements": {"summary": "Against measurements on chalcogenide films and glasses, this method's mean error, and its root-mean-square error in a change, were: density 3% low and 4% (32 cases, and 1 with no value); Young's modulus 14% low and 20% (32 cases); index 7% high and 11% (18 cases); dielectric constant κ 4% high and 24% (8 cases, and 2 with no value); Tauc gap 22% low and 29% (27 cases). Over amorphous materials of all sorts, they were 1% high and 2% for 50 bond lengths, and 1% high and 13% for 53 coordination numbers. Between like materials the Tauc gap did no better than predicting no change. There were too few cases to judge dielectric constant κ. No formation energy or thermal conductivity was compared.", "properties": {"density": {"bar": "met", "least_change_taken_as_resolved": "10%"}, "Young's modulus": {"bar": "missed, with an error in a change of 20%, against a bar of 13% and 44% for predicting no change", "least_change_taken_as_resolved": "22%"}, "refractive index": {"bar": "missed, with an error in a change of 11%, against a bar of 3.5% and 22% for predicting no change", "least_change_taken_as_resolved": "13%"}, "mean bond length": {"bar": "missed, with an error in a change of 2.7% among films, against a bar of 2% and 22% for predicting no change", "least_change_taken_as_resolved": "4%"}, "mean coordination number": {"bar": "missed, with an error in a change of 13% (15% among films), against a bar of 10% and 69% for predicting no change", "least_change_taken_as_resolved": "17%"}}, "failed": {"Tauc gap, between like materials": "an error in a change of 29%, against a bar of 9% and 24% for predicting no change"}}, "atoms_in_the_cell": {"As": 23, "Ga": 23, "Ge": 21, "Se": 33}, "density_g_per_cm3": 4.912, "youngs_modulus_gpa": 39.084, "mean_coordination": 3.36, "mean_bond_length_angstrom": 2.474, "formation_energy_ev_per_atom": -0.227, "bulk_modulus_gpa": 28.922, "shear_modulus_gpa": 15.33, "failures": [], "structure_from_the_learned_potential": {"cubic_cell_side_angstrom": 13.618, "positions_angstrom": {"As": [[6.972, 13.343, 10.772], [4.727, 9.674, 8.289], [4.93, 5.842, 7.448], [12.597, 10.075, 6.682], [11.586, 13.054, 13.0], [7.76, 7.853, 6.562], [0.368, 13.454, 13.392], [12.583, 3.829, 10.03], [8.593, 12.203, 0.36], [2.399, 4.539, 10.308], [8.702, 6.831, 12.037], [8.712, 9.881, 5.499], [7.631, 7.412, 9.755], [6.295, 9.487, 10.232], [8.186, 11.256, 2.594], [6.815, 0.174, 13.218], [11.19, 0.763, 11.001], [10.153, 0.325, 1.22], [1.01, 2.519, 10.208], [12.577, 8.398, 4.747], [3.758, 2.298, 13.222], [4.547, 6.031, 5.062], [9.849, 2.741, 11.576]], "Ga": [[3.361, 4.701, 13.608], [8.445, 0.102, 6.969], [5.753, 8.812, 12.52], [13.341, 9.096, 2.468], [7.06, 5.148, 12.814], [0.752, 12.847, 2.129], [5.787, 1.598, 7.329], [3.237, 4.175, 8.026], [6.21, 0.221, 4.526], [8.658, 5.356, 2.412], [9.352, 12.784, 10.527], [11.763, 9.345, 12.372], [3.494, 3.871, 4.553], [13.482, 2.084, 6.371], [0.12, 12.046, 5.779], [9.557, 8.852, 9.274], [7.863, 1.964, 10.366], [1.315, 2.07, 12.644], [0.481, 5.087, 2.034], [10.187, 10.234, 7.385], [6.432, 7.552, 4.539], [5.778, 10.839, 2.433], [9.972, 2.66, 4.911]], "Ge": [[2.792, 11.27, 8.735], [1.611, 6.051, 12.454], [11.236, 6.922, 11.934], [1.367, 11.428, 12.316], [1.35, 7.515, 9.275], [3.381, 7.674, 7.939], [12.957, 5.141, 12.041], [11.956, 5.696, 6.074], [8.241, 8.95, 13.198], [8.707, 1.758, 13.476], [13.245, 5.806, 8.543], [0.647, 9.806, 8.655], [3.097, 7.879, 4.029], [9.341, 9.186, 1.881], [2.772, 13.248, 7.143], [4.242, 3.107, 11.002], [2.396, 9.571, 0.231], [10.181, 8.414, 4.122], [9.591, 6.499, 5.588], [12.196, 5.039, 3.546], [13.286, 1.429, 4.042]], "Se": [[13.123, 10.758, 10.798], [8.022, 2.353, 7.902], [8.389, 4.518, 4.692], [11.131, 6.821, 9.491], [2.382, 11.829, 5.234], [4.749, 10.619, 0.177], [7.482, 3.624, 1.059], [5.015, 13.131, 2.696], [1.611, 3.865, 6.202], [11.474, 2.707, 2.984], [10.826, 5.994, 1.755], [2.839, 4.854, 2.395], [1.938, 8.244, 6.149], [3.978, 1.864, 8.846], [12.431, 12.795, 3.782], [6.165, 12.827, 6.8], [0.359, 7.231, 0.936], [0.21, 0.076, 7.645], [1.682, 10.612, 2.41], [13.244, 3.518, 0.208], [5.044, 9.556, 4.403], [7.277, 7.309, 2.306], [1.686, 1.357, 2.854], [2.319, 8.041, 11.421], [5.148, 6.453, 13.387], [8.829, 0.508, 4.612], [11.685, 10.24, 1.052], [9.627, 10.238, 11.399], [5.482, 2.51, 5.083], [10.175, 12.607, 8.119], [6.445, 4.022, 10.714], [3.012, 12.356, 10.882], [11.331, 3.174, 6.872]]}}, "structure_relaxed_by_dft": {"cubic_cell_side_angstrom": 13.61, "positions_angstrom": {"As": [[6.941, 13.348, 10.765], [4.65, 9.645, 8.25], [4.858, 5.861, 7.46], [12.746, 9.921, 6.961], [11.62, 13.09, 13.133], [7.853, 7.821, 6.504], [0.419, 13.46, 13.573], [12.625, 3.78, 9.968], [8.599, 12.28, 0.298], [2.459, 4.485, 10.305], [8.735, 6.764, 11.987], [8.786, 9.894, 5.506], [7.615, 7.386, 9.682], [6.264, 9.478, 10.147], [8.226, 11.294, 2.511], [6.774, 0.2, 13.21], [11.196, 0.724, 11.087], [10.148, 0.373, 1.274], [1.047, 2.46, 10.29], [12.446, 8.488, 4.479], [3.789, 2.325, 13.334], [4.551, 5.978, 5.054], [9.871, 2.714, 11.57]], "Ga": [[3.363, 4.717, 0.03], [8.435, 0.104, 6.981], [5.776, 8.867, 12.48], [13.315, 8.924, 2.289], [7.08, 5.114, 12.778], [0.785, 12.81, 2.327], [5.709, 1.544, 7.306], [3.239, 4.097, 8.002], [6.24, 0.254, 4.513], [8.574, 5.338, 2.401], [9.325, 12.754, 10.562], [11.744, 9.27, 12.298], [3.382, 3.798, 4.54], [13.393, 2.064, 6.48], [0.066, 11.932, 5.949], [9.54, 8.843, 9.186], [7.866, 1.963, 10.322], [1.362, 2.09, 12.744], [0.405, 5.176, 1.907], [10.345, 10.271, 7.39], [6.431, 7.55, 4.532], [5.822, 10.839, 2.463], [10.03, 2.672, 4.964]], "Ge": [[2.794, 11.272, 8.892], [1.691, 5.992, 12.324], [11.268, 6.867, 11.726], [1.444, 11.404, 12.507], [1.24, 7.597, 9.397], [3.215, 7.652, 7.923], [13.009, 5.102, 11.931], [12.188, 6.187, 5.733], [8.223, 8.869, 13.142], [8.681, 1.796, 13.49], [13.285, 5.796, 8.448], [0.612, 9.947, 8.937], [3.119, 7.851, 4.002], [9.359, 9.248, 1.729], [2.718, 13.241, 7.246], [4.287, 3.013, 11.025], [2.497, 9.487, 0.36], [10.087, 8.415, 3.936], [9.664, 6.527, 5.443], [12.13, 5.23, 3.415], [13.292, 1.448, 4.145]], "Se": [[13.15, 10.861, 11.003], [7.931, 2.353, 7.875], [8.423, 4.505, 4.7], [11.065, 6.753, 9.311], [2.352, 11.884, 5.304], [4.798, 10.64, 0.205], [7.38, 3.599, 1.042], [5.063, 13.149, 2.667], [1.555, 3.871, 6.243], [11.524, 2.773, 3.043], [10.69, 5.932, 1.555], [2.758, 4.964, 2.412], [1.849, 8.143, 6.039], [3.91, 1.721, 8.845], [12.419, 12.779, 3.886], [6.16, 12.786, 6.779], [0.311, 7.243, 0.658], [0.231, 0.075, 7.766], [1.644, 10.522, 2.523], [13.21, 3.515, 0.19], [5.054, 9.585, 4.432], [7.144, 7.247, 2.263], [1.715, 1.407, 2.957], [2.49, 8.039, 11.432], [5.139, 6.435, 13.132], [8.817, 0.519, 4.63], [11.641, 10.191, 0.957], [9.612, 10.177, 11.357], [5.47, 2.539, 5.066], [10.169, 12.659, 8.169], [6.475, 4.012, 10.676], [3.006, 12.421, 11.014], [11.242, 2.989, 6.999]]}}, "run_times": ["melt and quench on a learned NEP in LAMMPS, and an anneal on PET-MAD-S 1.6, 6 runs (100 atoms): 996 to 1,182 s each on 4 vCPUs (AMD EPYC).", "r²SCAN+rVV10 relaxation in VASP, 6 runs (100 atoms): 388 to 793 s each on 16 vCPUs (AMD EPYC, Intel Xeon).", "r²SCAN response to a field in VASP, 4 runs (100 atoms): 1,309 to 1,713 s each on 16 vCPUs (AMD EPYC).", "r²SCAN+rVV10 force constants in VASP, 4 runs (100 atoms): 352 to 1,082 s each on 16 vCPUs (AMD EPYC, Intel Xeon).", "r²SCAN+rVV10 elastic constants in VASP, 6 runs (100 atoms): 592 to 1,141 s each on 16 vCPUs (AMD EPYC).", "HSE06 levels in VASP, 4 runs (100 atoms): 139 to 190 s each on 16 vCPUs (AMD EPYC).", "r²SCAN optical spectrum in VASP, 4 runs (100 atoms): 360 to 567 s each on 16 vCPUs (AMD EPYC)."]}